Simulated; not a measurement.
{"formula": "BaSi7P10", "space_group": "P1", "property": "a calculation that gave no result", "of": {"calculation": "a search for hops in a learned potential", "settings": {"ion": "Ba", "by": "interstitial"}}, "method": {"name": "a search for hops in a learned potential, for the crystal as relaxed in r²SCAN", "program": "UPET 0.3.1, and the DFT code"}, "structure": {"cell": {"a": 6.218, "b": 8.157, "c": 8.203, "alpha": 106.8, "beta": 98.75, "gamma": 105.32}, "sites": [["Ba", "1a", -0.002, 0.0011, 0.0004], ["Si", "1a", 0.0407, 0.825, 0.4482], ["Si", "1a", 0.2354, 0.586, 0.0878], ["Si", "1a", 0.4145, 0.2986, 0.7394], ["Si", "1a", 0.4861, 0.6427, 0.5236], ["Si", "1a", 0.5692, 0.0114, 0.3634], ["Si", "1a", 0.6651, 0.3833, 0.1722], ["Si", "1a", 0.9463, 0.4645, 0.6196], ["P", "1a", 0.1008, 0.3566, 0.8182], ["P", "1a", 0.2087, 0.7265, 0.6459], ["P", "1a", 0.2784, 0.092, 0.4575], ["P", "1a", 0.3527, 0.4327, 0.2535], ["P", "1a", 0.4493, 0.8453, 0.0837], ["P", "1a", 0.5436, 0.1678, 0.9136], ["P", "1a", 0.6659, 0.554, 0.7262], ["P", "1a", 0.7554, 0.9069, 0.5576], ["P", "1a", 0.8352, 0.255, 0.3486], ["P", "1a", 0.9178, 0.6393, 0.1659]], "relaxed_in": "r²SCAN", "starting_structure": "a calculated one from the Open Quantum Materials Database"}, "ground_state": {"method": "r²SCAN", "program": "dft", "energy_above_hull_meV_per_atom": 0, "magnetic_order": "none"}, "notes_on_the_results": {"notes": ["No barrier is given for interstitial Ba, since the search in the learned potential failed to reach the saddle of a hop that may decide the barrier, and a second search, in PET-OMat, gave no sound path either. So DFT had no sound path to calculate. The search ran in the learned potential PET-MAD, in a supercell of 72 atoms that repeats every 11.0 Å, with the crystal's lattice held. The interstitial and its saddles were then relaxed again in a cell of 288 atoms (18.3 Å), whose energies are given. The potential has no notion of charge. The interstitial can rest in several forms. Form A is at (0.64, 0.86, 0.95), with 4 P at 2.79 to 3.12 Å, 2 more P at 3.39 to 3.44 Å, 3 Si at 3.47 to 3.76 Å and 1 Ba at 3.18 Å (1 atom of P has moved 1.1 Å). Form B, which is 0.32 eV higher, is at (0.16, 0.03, 0.86), with 5 P at 2.90 to 3.20 Å, 2 Si at 3.12 to 3.30 Å and 1 Ba at 3.02 Å. Energies are counted from the interstitial's lowest form. The interstitial's lowest hop is one from form A to form A, in which 2 atoms move together, by 4.48 and 2.15 Å, with its saddle at 1.44 eV. Of 3 candidate hops, 1 was followed to a saddle. As the potential relaxes them, without DFT, the hops that it followed to a saddle cross the crystal along a at 1.44 eV, which is at best an upper limit. That figure doesn't count as a value. Halfway along, and roughly relaxed by the potential in the smaller cell, 2 hops whose saddles weren't reached lie at 0.16 eV (though its saddle is probably over 0.38) and 1.52 eV. The search broke down there, so that is no result. The search was then repeated with PET-OMat as the potential. As the potential relaxes them, without DFT, the hops that it followed to a saddle cross the crystal along a at 1.27 eV, which is at best an upper limit. That figure doesn't count as a value. Halfway along, and roughly relaxed by the potential in the smaller cell, one hop whose saddle wasn't reached lies at 0.20 eV (though its saddle is probably over 0.44). The search broke down there, so that is no result. Every barrier, place, length and energy here, but the perfect crystal's, comes from structures that the learned potential relaxed and DFT didn't. Fixed settings of the search for hops, unless a run says otherwise: BFGS relaxes the defect's forms to 0.015 eV/Å or for 150 steps, whichever comes first. Each hop is first relaxed halfway along, in up to 5 of the roomiest ways past the atoms in between. Only hops that may bear on a barrier, and a few more, get a band, by one of those ways. Another way gets one only if its middle lies below that band's top, so a lower way can be missed. A band starts with 5 to 9 images between its ends, and has springs of 1 eV/Å² and the improved tangent. FIRE moves it to 0.3 eV/Å or for 25 steps, and then, with its top image climbing and looser limits for the others, to 0.04 eV/Å or for 80 steps. A band that passes a resting place is split there. A top image that hasn't settled is then moved on its own, by BFGS. A hop is given up if its ends relax to other places, if over 0.12 eV/Å is left on its top image, or if an atom jumps over 2.2 Å between images. In a larger cell BFGS relaxes each form and saddle to 0.01 eV/Å or for 110 steps, with a saddle kept from moving along its unstable mode, or along its band if none is found. It counts as lost there if its fastest atom's distance to one of its 4 nearest neighbours changes by over 0.3 Å. Any band still running 120 minutes into the search is stopped, and so is any relaxation at 180 minutes. Fixed settings of the denser bands in PET-MAD: up to 12 hops that still have no saddle, and may decide the easiest path or the barrier that was asked for, get such bands from two starts, and keep the lower. Those have 7 to 35 images between their ends, whatever number the run has set, and springs of 5 eV/Å². FIRE moves them whole for up to 250 steps, and only then do their top images climb, by BFGS. They are given up 220 minutes into the search, and in this potential the search's other two limits on time are 180 minutes longer than usual. Within one search, any second potential only recalculates the energies, with no atom moved, and its figures aren't given here.", "The remaining notes are on the crystal's structure and ground state.", "At its size, the gap in r²SCAN is typically 20 to 40% too narrow, by our tests, and can be under half the real one."]}, "run_times": {"this_calculation": ["The learned potential PET-MAD, relaxations and nudged elastic bands for an interstitial's hops, then single points of the smaller cell in PET-OMat (73 atoms, at least 1 path, minima and saddles relaxed again with 289 atoms): 27 min on 16 vCPUs (AMD EPYC).", "The learned potential PET-OMat, relaxations and nudged elastic bands for an interstitial's hops, then single points of the smaller cell in PET-MAD (73 atoms, at least 12 paths, minima and saddles relaxed again with 289 atoms): 1.9 h on 16 vCPUs (Intel Xeon).", "Together these used 37 vCPU-hours."]}}